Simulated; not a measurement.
{"formula": "TiCoSb", "space_group": "F-43m", "property": "point defect", "of": {"defect": "Co vacancy"}, "method": {"name": "r²SCAN supercell at one k-point, searched from several starting structures in PBEsol, corrected for its size, and set against HSE06's band edges", "program": "VASP 6.6.1, with our DFT code for the band edges and the permittivity, and pydefect 0.10.1 for the correction", "known_error": "This sort of defect wasn't checked systematically, but donors' levels deeper than 0.1 eV were 0.4 eV from measured ones on average, and anion vacancies' 0.6 eV; formation energies were 0.5 eV off for Schottky and Frenkel pairs, nearly all in halides, and a like calculation of neutral oxygen vacancies was 0.8 eV off."}, "notes": ["This method has missed carriers that trap themselves on low-spin Co in its oxides, so it may miss one on Co here, and a level near a band edge may in truth be deeper.", "The remaining notes are on the crystal's structure and ground state.", "The gap in r²SCAN is typically 20 to 30% too narrow, by our tests."], "caution": "Some of these results are doubtful; see the notes after them.", "structure": {"cell": {"a": 5.853}, "sites": [["Ti", "4a", 0, 0, 0], ["Co", "4c", 0.25, 0.25, 0.25], ["Sb", "4b", 0.5, 0.5, 0.5]], "relaxed_in": "r²SCAN", "starting_structure": "a calculated one from the Materials Project"}, "values": {"host_band_gap_eV": 1.41, "stable_charges": null, "transition_levels": [{"charges": "+1/-1", "above_valence_band_eV": 1.16, "below_conduction_band_eV": 0.25}], "formation_energy_with_fermi_level_at_valence_band_top_eV": {"+3": 0.57, "+2": 0.32, "+1": 0.12, "-1": 2.44}, "formation_energy_with_fermi_level_in_mid_gap_eV": 0.82, "growth_for_these_energies": {"favours_the_defect": "most", "chemical_potentials_from_elements_at_0_K_eV": {"Co": -0.84}, "in_equilibrium_with": ["solid TiSb from the Materials Project"]}, "opposite_growth": {"chemical_potentials_from_elements_at_0_K_eV": {"Co": 0.0}, "in_equilibrium_with": ["elemental Co"], "adds_to_formation_energy_eV": 0.84}, "unpaired_electrons": {"+1": 0, "-1": 2}}, "ground_state": {"method": "r²SCAN", "program": "our DFT code", "energy_above_hull_meV_per_atom": 0, "magnetic_order": "none"}, "notes_on_the_results": {"notes": ["Charges from +3 to −3 were calculated, in a supercell of 48 atoms whose images lie 10.1 Å apart. There, at one mean-value k-point, away from Γ, VASP relaxed 18 defect structures with PBEsol, and then, with r²SCAN, the best at each charge that the defect held. A relaxation stops, often at its first step in the second functional, once it is predicted to gain under 4 meV more in the first or 8 meV in the second, and that gain is counted. One that runs out of steps may have up to 50 meV left. The size correction (after Kumagai and Oba) uses a static permittivity of 29.", "Aligned by the mean electrostatic potential, HSE06's valence-band top lies 0.24 eV below r²SCAN's, and its conduction-band bottom 0.02 eV below r²SCAN's, whose gap is 1.19 eV with the supercell's settings. These values leave out spin–orbit coupling, which narrows the ground state's gap by 0.02 eV. Unless it is said below, a deep level stays put while those edges move, so its depth changes by that edge's shift.", "The level (+1/−1) takes more than one electron at once (negative U), and there the charge 0 lies 0.22 eV higher by a hydrogen-like estimate. At a charge of −1 the electron has a wide orbital made of the band's own states, so that electron's energy is counted from the conduction-band bottom, and moves with it from r²SCAN to HSE06.", "At a charge of +1, its 4 nearest Ti (at first 2.53 Å away) move by under 0.05 Å on average, and its 4 nearest Sb (at first 2.53 Å away) move about 0.05 Å inwards. At a charge of −1, with two unpaired electrons and 73% of the atoms' spin on four Ti and two Co, its 4 nearest Ti (at first 2.53 Å away) move about 0.1 Å inwards, and its 4 nearest Sb (at first 2.53 Å away) move about 0.05 Å inwards.", "These further numbers aren't settled. States at a charge of −2 and −3 aren't counted, since a carrier is too loosely held for this method to be trusted on its energy. If they are counted, then by r²SCAN's own states, at +3, +2, +1, −1, −2 and −3, (−1/−2) lies 0.11 eV below the conduction-band bottom, and (−2/−3) lies 0.08 eV below the conduction-band bottom. A carrier in a wide orbital is counted from its band edge there, and moves with it from r²SCAN to HSE06. The energy of so spread an electron depends on the cell. At its one k-point, the perfect crystal's lowest empty level lies 0.08 eV above the conduction-band bottom.", "A separate search, for the crystal's doping limits, found this defect lower, with a formation energy at the valence-band top of 5.06 eV at a charge of −3. So which charges are stable isn't settled, nor is any level or energy that this undercuts.", "These numbers aren't settled, and are only for information. The charges that came out stable are +1 and −1.", "At a charge of +3 and +2, where it isn't stable, the last carriers may be the band's own, which only so small a cell holds near the defect. Each charge's spin was chosen in PBEsol, at a k-point that splits degenerate levels, so a higher one may be the true one. HSE06 may make the gap of a non-magnetic compound of Co far too wide, as it does pyrite's by over 1 eV, so levels may lie nearer one edge or both than is given. The edges' error also passes into the formation energies of charged states, and of those with a shallow or localised carrier."]}, "run_times": {"this_property": ["Our DFT code, r²SCAN single point (3 atoms, 6×6×6 k-mesh): 4 s on 4 vCPUs (Intel Xeon 6975P-C).", "Our DFT code, HSE06 single point with band energies (3 atoms, 7×7×7 k-mesh, bands at 5 k-points): 44 s on 16 vCPUs (AMD EPYC).", "Our DFT code, r²SCAN single point with band energies (3 atoms, 7×7×7 k-mesh, bands at 4 k-points): 5 s on 4 vCPUs (AMD EPYC).", "Our DFT code, r²SCAN DFPT Γ-point phonons, permittivity and Born charges with their ground state (3 atoms, 7×7×7 k-mesh, further k-points of its own for the field's response): 8 s on 4 vCPUs (AMD EPYC).", "pydefect, finite-size charge corrections, 22 runs: 2 to 3 s each on 4 vCPUs, summing to 54 s.", "Its runs, timed or not, include those on the perfect crystal, and any on an element, but not those behind its hull of competing phases."]}}